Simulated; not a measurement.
{"property": "adsorption energy", "adsorbate": "InMe3", "adsorbate_name": "trimethylindium", "adsorbate_formula": "C3H9In", "surface": "a free monolayer of MoS₂", "series": ["Adsorption of the compounds MMe3 on a free monolayer of MoS₂, changing the central atom M", "Adsorption of InMe3 on layered materials, changing the material"], "definition": "The energy of the slab with one adsorbate, less those of the relaxed clean slab and the free adsorbate, so that a negative one means binding. It has no zero-point, thermal or spin–orbit term.", "method": "Plane-wave PAW DFT, with a dipole correction and Gaussian smearing of 0.01 eV, extrapolated to none. r²SCAN+rVV10 relaxed the slabs at a cutoff of 570 eV with a shifted 2×2 mesh. rev-vdW-DF2, RPBE-D3, HSE06-D3 and ωB97M-V are self-consistent single points on those structures, at 510 eV (570 for ωB97M-V). D3 is the dftd3 library's, with zero damping for RPBE and Becke–Johnson damping for HSE06. The free adsorbate is in a box, at Γ, relaxed from a conformer that the learned potential OrbMol chose. The DFT code's cutoffs are the middle of a smooth edge, and its single points have its search for lower electronic states. The slab's runs have no spin, and that with the adsorbate was tested for a magnetic state.", "slab": "The sheet has the bulk crystal's lattice, and one atom is held so that it can't drift. Its cell has 32 S and 16 Mo, and one adsorbate on one side, which is 0.72 per nm².", "search": "The learned potential PET-MAD with D3 and another learned potential proposed poses from 240 starts and 48 further moves. DFT took a few steps in 10 trials, and went on to relax 2. The search was for the whole molecule, and didn't look for its reactions, whose products may lie much lower. Starts were put in contact, so a barrier may lie between the gas and a structure here.", "known_errors": "Against 9 measured energies of hydrocarbons, N₂ and CO on graphite or graphene, r²SCAN+rVV10 passed our check. It missed them by 0.01 eV on average (3% of their mean), and changes between like cases by 0.02 eV (7%). The other methods' errors in the energies were 6% in rev-vdW-DF2 and 6% in RPBE-D3. None of those adsorbates had In, so this case counts as unchecked. In 76 adsorptions of molecules on silicon and, less often, its oxide and nitride, mostly weak ones, the mean differences from our values corrected to CCSD(T) were 8% (0.05 eV) for r²SCAN+rVV10, 10% for rev-vdW-DF2, 12% for ωB97M-V, 15% for RPBE-D3 and 17% for HSE06-D3. In 70 random cases, two searches that were at least as thorough as this one differed by over 0.05 eV in five (by up to 1.2 eV, or about 50%), and in a sixth only one of them found a minimum with the molecule whole. So a lower structure is missed in a few per cent or more. In 25 cases, 1.3 to 2 times the area moved the energy by 0.02 eV on average (1%), and 0.19 at most. In 27 cases on nine crystalline faces, a slab half as thick again moved it by 0.01 eV on average (1%) and 0.08 at most, but on rutile TiO₂(110) the thickness moved it by up to 0.3 eV (12%).", "adsorption_energy_eV": {"r²SCAN+rVV10": -0.56, "rev-vdW-DF2": -0.52, "RPBE-D3": -0.61, "HSE06-D3": -0.82, "ωB97M-V": -0.63}, "agreement": "The 5 functionals agree on the sign. They span 0.30 eV, or 54% of r²SCAN+rVV10's value.", "log10_of_the_desorption_rate_per_s": {"about": "Only an estimate, which takes the binding energy for the barrier. Its prefactor of 1e16 per second is assumed, and could be off by two or three powers of ten. Each 0.1 eV of error in the energy is about another, and r²SCAN+rVV10 mostly binds too strongly, so the true rate is probably higher, and may lie outside the range. A reaction may come first.", "150 °C": {"r²SCAN+rVV10": 9, "range_over_the_functionals": [6, 10]}, "300 °C": {"r²SCAN+rVV10": 11, "range_over_the_functionals": [9, 11]}}, "in_r²SCAN+rVV10": {"geometry": {"about": "A bond here is a distance within 0.4 Å of the sum of two covalent radii, or 0.3 Å with H, and a partial one within about 0.7 Å.", "binding": "Its In is near enough to the surface's S for a long or partial bond.", "bonds_to_the_surface": {"adsorbate In (which had bonds to 3 C) to surface S (which had bonds to 3 Mo)": {"ang": [3.05], "bond_index_ICOBI": [0.22]}}, "height_of_its_lowest_In_over_the_outermost_S_ang": 3.06, "angles_free_and_adsorbed_deg": {"at its bonded In": [[119.3, 120.0, 120.7], [119.0, 119.0, 119.1]]}, "largest_move_in_the_slab_but_for_H_ang": {"S": 0.01}, "shortest_distance_to_its_periodic_images_ang": 7.65}, "parts_of_the_energy_eV": {"straining_the_slab": 0.0, "straining_the_adsorbate": 0.04, "joining_the_two_in_those_shapes": -0.6}, "rVV10's_term_within_the_whole_eV": -0.36, "bader_charges_e": {"net_on_the_adsorbate's_atoms": -0.01, "at_its_closest_bonds_before_and_after": {"adsorbate In (which had bonds to 3 C)": [1.23, 1.23], "surface S (which had bonds to 3 Mo)": [-0.66, -0.72]}}, "dipole_of_the_free_adsorbate_debye": 0.01, "shift_of_the_vacuum_level_on_adsorption_eV": 0.14, "structure": {"about": "In Å, from the slab's nearest atom, with z along the outward normal.", "cell_ang": [[12.693, 0.0, 0.0], [-6.346, 10.992, 0.0], [0.0, 0.0, 24.0]], "adsorbate": ["In -3.18 0.00 3.06", "C -1.60 1.48 3.27", "H -1.24 1.42 4.30", "H -1.96 2.49 3.09", "H -0.75 1.27 2.61", "C -2.68 -2.11 3.27", "H -1.63 -2.31 3.08", "H -3.28 -2.74 2.61", "H -2.91 -2.40 4.30", "C -5.25 0.62 3.27", "H -5.39 0.96 4.31", "H -5.50 1.46 2.62", "H -5.95 -0.19 3.09"], "nearest_atoms_of_the_slab": ["S 0.00 0.00 0.00", "S -4.77 -2.75 0.00", "S -4.76 2.76 0.00", "S -3.18 0.00 0.00", "S -1.58 -2.75 -0.01", "S -6.36 0.00 -0.01", "S -1.59 2.76 0.00", "S -3.18 -5.49 0.00", "S 1.58 2.75 0.00", "S -7.94 2.75 0.00"]}}, "orbital_levels_from_the_vacuum_eV": {"about": "A thin slab's edges differ from a thick crystal's, and may be those of either face. An empty level within 1.2 eV of the vacuum is left out.", "r²SCAN+rVV10": {"clean_slab_over_the_whole_zone": {"highest_filled": -6.16, "lowest_empty": -4.4}, "free_adsorbate": {"highest_filled": -6.04, "lowest_empty": -1.29}, "clean_slab_on_the_mesh": {"highest_filled": -6.19, "lowest_empty": -4.34}, "with_the_adsorbate_on_the_mesh": {"highest_filled": -6.03, "lowest_empty": -4.48, "shares_of_those_on_the_adsorbate": [0.98, 0.0]}}, "HSE06": {"clean_slab_over_the_whole_zone": {"highest_filled": -6.38, "lowest_empty": -4.23}, "free_adsorbate": {"highest_filled": -6.61, "lowest_empty": -1.21}, "clean_slab_on_the_mesh": {"highest_filled": -6.44, "lowest_empty": -4.16}, "with_the_adsorbate_on_the_mesh": {"highest_filled": -6.53, "lowest_empty": -4.33, "shares_of_those_on_the_adsorbate": [0.83, 0.0]}}}, "runs_below": "They are those on the slab with its adsorbate, and any that ran out of memory. The references' had like inputs, and are left out with their warnings. The first steps were stopped after six on purpose, which the DFT code can call a failure.", "run_times": ["relaxations with a learned potential, and not DFT (61 atoms): 14 s on one shared H100.", "search for poses with the learned potential PET-MAD-S 1.6.0 and D3 (61 atoms): 751 s on 16 vCPUs (AMD EPYC).", "r²SCAN+rVV10 first steps from several poses in the DFT code, 3 runs (61 atoms): 290 to 799 s each on 8 vCPUs (AMD EPYC).", "r²SCAN+rVV10 relaxation, 2 runs (61 atoms): 71 to 72 s each on 8 vCPUs (AMD EPYC).", "r²SCAN+rVV10 single point, 2 runs (61 atoms): 738 to 786 s each on 8 vCPUs (AMD EPYC).", "rev-vdW-DF2 and RPBE single points (61 atoms): 74 s on 8 vCPUs (AMD EPYC).", "HSE06 single point (61 atoms): 19 s on one H200.", "ωB97M-V single point (61 atoms): 42 s on one H200."]}